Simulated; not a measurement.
{"material": "a (001) superlattice of perovskite SrTiO₃ and BaTiO₃, with 3 and 1 planes of cations in turn, stress-free", "wanted": "its permittivity, soft modes and gap, as a capacitor's dielectric", "series": ["a (001) superlattice of perovskite SrTiO₃ and BaTiO₃, stress-free: the number of planes of each changes", "a (001) superlattice of perovskite SrTiO₃ and another oxide, with 3 and 1 planes of cations in turn, stress-free: that oxide changes", "a (hkl) superlattice of perovskite SrTiO₃ and BaTiO₃, with 3 and 1 planes of cations in turn, stress-free: the layers' plane changes"], "method": "Plane-wave PAW DFT in VASP 6.6.1 (a patched build, r10), at 0 K and without spin, in a neutral periodic cell, Sr₆Ba₂Ti₈O₂₄. It has a cutoff of 600 eV, mostly the GW potentials, a correction for Pulay stress, and 8 k-points, moved a quarter of a step off Γ. The learned potential PET-MAD searched for distortions from 34 shaken starts, and PBEsol relaxed its lowest 3 minima and went on from the lowest. Each functional relaxed the atoms and the lattice itself, and went on downhill wherever a vibration at Γ was unstable, alone or with a strain, whose stiffness was taken from the learned potential. So only distortions with this cell's period were tried. Force constants are by central differences: along all 117 directions in PBEsol, and along the soft and polar ones (21 in r²SCAN+rVV10 and 26 in the LDA) in the others, with PBEsol's between the rest. Optical permittivities and Born charges are by perturbation theory, which VASP doesn't have for meta-GGAs. So each permittivity that is labelled r²SCAN+rVV10 has that functional's structure and forces, but PBEsol's optical part and Born charges on that structure. For fields of 1 MV/cm, the atoms are relaxed at fixed strain under the field's forces on their zero-field Born charges, with the symmetry that the field leaves. Gaps are on a finer mesh through Γ. A hybrid's is for the r²SCAN+rVV10 structure, as PBEsol's gap there plus the hybrid's change from it on a coarse mesh. The dielectric-dependent hybrid is PBE0 with its share of exact exchange set to 1 over PBEsol's mean optical permittivity there.", "definitions": "Permittivities are relative and at fixed strain, for one domain with classical ions at 0 K, and have no part from moving walls, hopping defects or carriers. a, b and c are the conventional axes of the ideal perovskite structure, as this cell deforms them. Where it shears them, values along a, b and c are along the three perpendicular directions that lie nearest to them. A mean is a third of the trace. A numerical range is for every force constant being 0.1 eV/Å² stiffer or softer, and a permittivity is given as over a value where a direction that carries a dipole is too flat to resolve. The permittivity between two fields is the change in electric displacement over the change in field, each applied to the relaxed cell. An axis's soft mode is the lowest transverse vibration that gives at least a tenth of the ions' permittivity along it, or else the one that gives most. Where several give about a tenth, a slight change in the forces can change which that is. A negative frequency is an imaginary one. A polar distortion is one that allows a polarisation which the ions on their ideal sites wouldn't, and may be only a dopant's off-centring. Shifts are from the nearest ideal sites, less the anions' mean shift. Their polarisation has no part from the electrons, and includes that of the atoms that move around a dopant or vacancy, which isn't ferroelectricity. Space groups hold within 0.012 Å, and coordinations are Hoppe's effective ones. A cell's framework is the bonds of the cations on Ti's sites, up to 1.3 times each one's mean length. The cell counts as its phase while it keeps most of the ideal framework's bonds, gains few others, and keeps roughly its shape, so it may be tilted, distorted, or rebuilt around a dopant.", "known_errors": ["Against measurements, where the first method is judged by marks that were set beforehand. In these checks alone, a cell with any polar distortion counts as having a 1/ε of 0, since none of the measured crystals is ferroelectric.", "1/ε of titanates and KTaO₃ at room temperature, in r²SCAN+rVV10, PBEsol and the LDA: 5 values are off by a mean 46%, 61% and 32%, or with signs −43%, −61% and −12% (mark 20%). That misses. Scored again afterwards, with each polar cell's own permittivity: 5 values are off by a mean 36%, 42% and 32%, or with signs −33%, −41% and −12%.", "1/ε of rutile, titanates and BaZrO₃ under 50 K, in r²SCAN+rVV10, PBEsol and the LDA: 6 values are off by a mean 32%, 49% and 31%, or with signs −27%, −49% and −2.7% (mark 20%). That misses.", "1/ε between undoped oxides or their axes, in r²SCAN+rVV10, PBEsol and the LDA: 20 changes are off by 23%, 24% and 26% of their mean size (mark 50%); the sign is right in 20, 20 and 20 of 20 (mark 80%). That passes. Scored again afterwards, with each polar cell's own permittivity: 20 changes are off by 24%, 26% and 26% of their mean size; the sign is right in 20, 19 and 20 of 20.", "Whether a crystal, alloy or strained film is ferroelectric when cold, in r²SCAN+rVV10, PBEsol and the LDA: it's right in 17, 15 and 17 of 19 (mark 80%). That passes.", "SrTiO₃'s permittivity between ±1 MV/cm at room temperature, from a fit that is probably extrapolated, and which of two directions in rutile a field lowers more, in r²SCAN+rVV10, PBEsol and the LDA: 1 value is off by 39%, 54% and 17%, or with signs 39%, 54% and 17% (mark 30%); the sign is right in 1, 1 and 1 of 1 (mark 100%). That misses.", "Undoped oxides' soft modes at room temperature, in r²SCAN+rVV10, PBEsol and the LDA: 11 values are off by a mean 17%, 27% and 15%, or with signs −14%, −27% and −9% (mark 15%). That misses.", "Undoped oxides' lattice constants at room temperature, in r²SCAN+rVV10, PBEsol and the LDA: 12 values are off by a mean 0.2%, 0.3% and 1.2%, or with signs −0.2%, −0.3% and −1.2% (mark 0.5%). That passes.", "Undoped oxides' optical permittivity, which for the first method is PBEsol's on its structure, in r²SCAN+rVV10, PBEsol and the LDA: 7 values are off by a mean 15%, 16% and 15%, or with signs 15%, 16% and 15% (mark 10%). That misses.", "Undoped oxides' gaps, mostly optical ones, in HSE06, the dielectric-dependent hybrid, r²SCAN+rVV10, PBEsol and the LDA: 18 values are off by a mean 8%, 6%, 29%, 42% and 40%, or with signs −2.6%, 3.0%, −29%, −42% and −40% (mark 10%); 11 changes are off by 38%, 20%, 38%, 48% and 43% of their mean size (mark 50%); the sign is right in 10, 11, 10, 9 and 10 of 11 (mark 80%). That passes.", "No superlattice has a check against measurements.", "Undoped SrTiO₃ is slightly ferroelectric here in r²SCAN+rVV10 and PBEsol, but not in the LDA, so a change that undoes this can raise its permittivity. The real crystal isn't polar even when cold, because of its ions' quantum motion, which is left out here.", "A ferroelectric cell's permittivity is that of one frozen domain. So a dopant or strain that makes it more polar can lower it here, and yet raise it at room temperature, by bringing the Curie point nearer. No such permittivity has a check against measurements.", "A finer k-mesh moved a soft mode's force constant by up to 0.1 eV/Å² in rutile, anatase and SrTiO₃, which is about 3% of a permittivity of 100, and 30% of one of 1,000. Equivalent axes can differ by as much. Four cases were repeated whole on finer meshes, which moved their gaps by under 1%.", "In the first 63 repeats in Quantum ESPRESSO, with other potentials, PBEsol's 1/ε differed by a median 3%. Soft crystals differed more: KTaO₃'s permittivity was about 330 here and 2,500 there, and BaO's 109 and 75.", "The learned potential slightly favours polar forms. Of the first 135 cells that were searched again from another seed, two ended lower, by 1 and 4 meV per formula unit. "], "doubts": ["Some of these results are doubtful; see the notes after them."], "static_permittivity_normal_to_the_layers": {"r²SCAN+rVV10": 145, "PBEsol": 187, "LDA": 620}, "static_permittivity_along_a_b_c": {"r²SCAN+rVV10": [225, 225, 145], "PBEsol": [166, 166, 187], "LDA": [339, 339, 620]}, "mean_static_permittivity": {"r²SCAN+rVV10": 198, "PBEsol": 173, "LDA": 432}, "principal_static_permittivities": {"r²SCAN+rVV10": [101, 217, 275], "PBEsol": [97.8, 201, 221], "LDA": [250, 402, 650]}, "optical_permittivity_along_a_b_c": {"PBEsol on the r²SCAN+rVV10 structure": [6.2, 6.2, 6.16], "PBEsol": [6.13, 6.13, 6.17], "LDA": [6.31, 6.31, 6.36]}, "normal to the layers": {"static_permittivity's_numerical_range": {"r²SCAN+rVV10": [136, 155], "PBEsol": [163, "no upper bound"], "LDA": [457, "no upper bound"]}, "permittivity_between_fields_of_±1_MV_per_cm": {"r²SCAN+rVV10": 268, "PBEsol": 272, "LDA": 240}, "polarisation_gained_in_each_field_uC_per_cm2": {"r²SCAN+rVV10": [39.43, 7.93], "PBEsol": [38.77, 9.27], "LDA": [14.24, 28.02]}, "energy_stored_in_each_field_J_per_cm3": {"r²SCAN+rVV10": [3.7, 3.47], "PBEsol": [3.44, 3.97], "LDA": [5.25, 5.91]}}, "soft_mode_along_a_b_c_per_cm": {"r²SCAN+rVV10": [93, 93, 102], "PBEsol": [95, 95, 35], "LDA": [68, 68, 28]}, "its_share_of_the_ions'_permittivity": {"r²SCAN+rVV10": [0.51, 0.51, 0.42], "PBEsol": [0.26, 0.26, 0.13], "LDA": [0.14, 0.14, 0.22]}, "the_cell's_lowest_and_highest_optical_vibration_per_cm": {"PBEsol": [35, 817]}, "gap_eV": {"r²SCAN+rVV10": 2.38, "PBEsol": 2.05, "LDA": 1.91, "HSE06": 3.48, "dielectric-dependent hybrid": 3.42}, "dielectric-dependent_hybrid's_share_of_exact_exchange": 0.162, "space_group": {"r²SCAN+rVV10": "Cm, with a polar distortion", "PBEsol": "Pc, with a polar distortion", "LDA": "Pc, with a polar distortion"}, "a_b_c_A": {"r²SCAN+rVV10": [3.922, 3.922, 3.928], "PBEsol": [3.916, 3.916, 3.92], "LDA": [3.877, 3.877, 3.882]}, "angles_deg": {"r²SCAN+rVV10": [89.9, 89.9, 90.0], "PBEsol": [89.9, 89.9, 89.9], "LDA": [90.0, 90.0, 90.0]}, "volume_per_formula_unit_A3": {"r²SCAN+rVV10": 60.43, "PBEsol": 60.11, "LDA": 58.34}, "mean_polar_shift_of_Ti_along_a_b_c_A": {"r²SCAN+rVV10": [-0.053, -0.053, -0.067], "PBEsol": [-0.065, -0.065, -0.064], "LDA": [-0.038, -0.038, 0.028]}, "polarisation_of_the_ions'_shifts_by_formal_charges_uC_per_cm2": {"r²SCAN+rVV10": 14.6, "PBEsol": 16.4, "LDA": 9.2}, "mean_angle_at_the_anions_that_join_octahedra_deg": {"r²SCAN+rVV10": 175.3, "PBEsol": 173.4, "LDA": 174.7}, "what_explains_them_in_r²SCAN+rVV10": {"by_element": {"Sr": {"mean_bond_A": 2.757, "shortest_bond_A": 2.684, "coordination": 11.9, "largest_shift_A": 0.1, "mean_PBEsol_born_charge_along_a_b_c_e": [2.56, 2.56, 2.58]}, "Ba": {"mean_bond_A": 2.813, "shortest_bond_A": 2.75, "coordination": 11.9, "largest_shift_A": 0.06, "mean_PBEsol_born_charge_along_a_b_c_e": [2.8, 2.8, 2.73]}, "Ti": {"mean_bond_A": 1.951, "shortest_bond_A": 1.873, "coordination": 5.8, "largest_shift_A": 0.15, "mean_PBEsol_born_charge_along_a_b_c_e": [6.96, 6.96, 6.87]}, "O": {"largest_shift_A": 0.09, "mean_PBEsol_born_charge_along_a_b_c_e": [-3.19, -3.19, -3.16]}}, "framework's_bonds": {"ideal": 48, "lost": 0, "new": 0}, "valence_edge": {"over_the_mean_potential_at_the_oxygen_cores_eV": 122.2, "elements'_shares": {"O": 0.99}}, "conduction_edge": {"over_the_mean_potential_at_the_oxygen_cores_eV": 124.58, "elements'_shares": {"Ti": 0.93, "O": 0.05}}}, "changes": {"from": "perovskite SrTiO₃, stress-free", "1000 over the mean static permittivity": {"r²SCAN+rVV10": 3.5, "PBEsol": 2.7, "LDA": 0.8, "methods_agree_on_the_sign": "yes"}, "the gap, in eV": {"r²SCAN+rVV10": 0.0, "PBEsol": -0.07, "LDA": -0.07, "HSE06": -0.01, "dielectric-dependent hybrid": 0.0, "methods_agree_on_the_sign": "too close to tell"}}, "r²SCAN+rVV10_structure": {"cell_A": [[3.924, 3.924, 0.005], [3.921, -3.921, 0.0], [-0.009, -0.009, -15.711]], "fractional_positions": {"Sr": "0.9936 0.0000 0.7519; 0.9945 0.0000 0.5041; 0.9939 0.0000 0.9992; 0.4936 0.5000 0.7519; 0.4945 0.5000 0.5041; 0.4939 0.5000 0.9992", "Ba": "0.9974 0.0000 0.2509; 0.4974 0.5000 0.2509", "Ti": "0.9906 0.5000 0.8765; 0.9906 0.5000 0.6289; 0.9921 0.5000 0.3818; 0.9910 0.5000 0.1240; 0.4906 0.0000 0.8765; 0.4906 0.0000 0.6289; 0.4921 0.0000 0.3818; 0.4910 0.0000 0.1240", "O": "0.0056 0.5000 0.7487; 0.0054 0.5000 0.5010; 0.0019 0.5000 0.2472; 0.0052 0.5000 0.9963; 0.2549 0.2497 0.8723; 0.5056 0.0000 0.7487; 0.2552 0.2497 0.6248; 0.5054 0.0000 0.5010; 0.2547 0.2495 0.3792; 0.5019 0.0000 0.2472; 0.2544 0.2493 0.1183; 0.5052 0.0000 0.9963; 0.2549 0.7503 0.8723; 0.2552 0.7503 0.6248; 0.2547 0.7505 0.3792; 0.2544 0.7507 0.1183; 0.7549 0.2503 0.8723; 0.7549 0.7497 0.8723; 0.7552 0.2503 0.6248; 0.7552 0.7497 0.6248; 0.7547 0.2505 0.3792; 0.7547 0.7495 0.3792; 0.7544 0.2507 0.1183; 0.7544 0.7493 0.1183"}}, "notes_on_the_results": {"doubts": ["In PBEsol and the LDA a vibration that carries a dipole is so soft that the static permittivity normal to the layers is uncertain by more than 20%.", "The functionals differ more than twofold on the static permittivity normal to the layers.", "In r²SCAN+rVV10, PBEsol and the LDA a field of 1 MV/cm seems to switch the cell to another polarisation or form, which may even lie slightly lower, so the permittivity between the fields includes that jump, and may not be reversible.", "In r²SCAN+rVV10, PBEsol and the LDA the cell is polar, so its permittivity may be a frozen ferroelectric's, and far from that at room temperature.", "In r²SCAN+rVV10 and the LDA a vibration is so flat that the space group, and the directions of any tilts or polarisation, aren't settled."]}, "run_times": ["a search with the learned potential PET-MAD, 3 runs (20 to 40 atoms): 81 to 308 s each on 16 vCPUs (AMD EPYC).", "PBEsol relaxation in VASP, 4 runs (40 atoms): 449 to 594 s each on 32 vCPUs (AMD EPYC, Intel Xeon).", "PBEsol forces on displaced atoms in VASP, 7 runs (40 atoms): 1,173 to 2,258 s each on 32 vCPUs (AMD EPYC, Intel Xeon).", "r²SCAN+rVV10 relaxation in VASP, 2 runs (40 atoms): 1,435 to 2,393 s each on 32 vCPUs (AMD EPYC).", "PBEsol permittivity and Born charges by perturbation theory in VASP, 2 runs (40 atoms): 1,694 to 2,528 s each on 32 vCPUs (AMD EPYC, Intel Xeon).", "r²SCAN+rVV10 forces on displaced atoms in VASP, 4 runs (40 atoms): 896 to 1,468 s each on 32 vCPUs (AMD EPYC, Intel Xeon).", "r²SCAN+rVV10 relaxation under constant forces in VASP, 5 runs (40 atoms): 786 to 2,130 s each on 32 vCPUs (AMD EPYC).", "r²SCAN+rVV10 levels on a fine mesh in VASP (40 atoms): 414 s on 32 vCPUs (Intel Xeon).", "PBEsol relaxation under constant forces in VASP, 2 runs (40 atoms): 834 to 963 s each on 32 vCPUs (AMD EPYC, Intel Xeon).", "PBEsol levels on a fine mesh in VASP, 2 runs (40 atoms): 243 to 384 s each on 32 vCPUs (Intel Xeon).", "LDA relaxation in VASP, 2 runs (40 atoms): 185 to 1,206 s each on 32 vCPUs (AMD EPYC).", "LDA forces on displaced atoms in VASP, 4 runs (40 atoms): 259 to 1,404 s each on 32 vCPUs (AMD EPYC, Intel Xeon).", "LDA permittivity and Born charges by perturbation theory in VASP (40 atoms): 1,477 s on 32 vCPUs (AMD EPYC).", "LDA relaxation under constant forces in VASP, 2 runs (40 atoms): 1,104 to 1,181 s each on 32 vCPUs (AMD EPYC).", "LDA levels on a fine mesh in VASP (40 atoms): 444 s on 32 vCPUs (AMD EPYC).", "HSE06 single point in VASP, 3 runs (20 to 40 atoms): 371 to 1,934 s each on 32 vCPUs (AMD EPYC).", "dielectric-dependent hybrid single point in VASP (40 atoms): 1,201 s on 32 vCPUs (AMD EPYC).", "PBEsol relaxation in VASP, 6 runs (20 atoms): 125 to 316 s each on 16 vCPUs (AMD EPYC, Intel Xeon).", "PBEsol forces on displaced atoms in VASP, 4 runs (20 atoms): 767 to 1,289 s each on 16 vCPUs (AMD EPYC).", "r²SCAN+rVV10 relaxation in VASP, 3 runs (20 atoms): 293 to 1,237 s each on 16 vCPUs (AMD EPYC).", "PBEsol permittivity and Born charges by perturbation theory in VASP, 2 runs (20 atoms): 1,120 to 1,308 s each on 16 vCPUs (AMD EPYC, Intel Xeon).", "r²SCAN+rVV10 forces on displaced atoms in VASP, 5 runs (20 atoms): 593 to 859 s each on 16 vCPUs (AMD EPYC).", "LDA relaxation in VASP, 2 runs (20 atoms): 174 to 856 s each on 16 vCPUs (AMD EPYC, Intel Xeon).", "LDA forces on displaced atoms in VASP, 3 runs (20 atoms): 135 to 547 s each on 16 vCPUs (AMD EPYC).", "PBEsol levels on a fine mesh in VASP, 2 runs (20 atoms): 176 to 291 s each on 16 vCPUs (AMD EPYC)."]}